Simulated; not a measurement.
{"formula": "Na6(SO4)2ClF", "space_group": "Fm-3m", "property": "lattice thermal conductivity", "of": {"temperature_K": 300}, "method": {"name": "the phonons' Boltzmann equation with three-phonon, four-phonon and isotope scattering, and wave-like tunnelling between branches, on forces from r²SCAN", "program": "The DFT code, and phono3py 4.13, with our own scripts for the force constants, the four-phonon rates and the isotopes' scattering", "known_error": "In our test of r²SCAN near 300 K on 44 crystals that are bonded in three dimensions, it lay typically 13% above single crystals' measured values and 50% above polycrystals', and one in ten was off by a factor of 2. Our first tests had four-phonon rates from the quartic constants alone. With this record's method, on r²SCAN's or r²SCAN+rVV10's forces from the DFT code, 68 crystals' conductivities near 300 K lay a median of 12% above their measured values, and missed them by a factor of 1.3 on average. Most of those have no molecular ion."}, "notes": ["The conductivity is a mean over directions, for the perfect lattice as it is at 0 K, whether or not that survives to this temperature.", "The force constants were fitted to the forces in 38 randomly displaced supercells, with Born charges found by perturbation theory with r²SCAN.", "The strongest bonds set the cubic forces' share, which says little of a loosely held atom.", "The carriers' medians are weighted by the heat that each mode carries, and that of the free path needn't be the product of the other two. These medians follow whichever modes still carry the heat, so more scattering can raise them.", "Branches are counted from the lowest at each wavevector.", "The phonons' mesh has 343 wavevectors, and a listed mode's share of the heat is that of all its equivalent wavevectors together. The modes nearest Γ also stand for the longer waves that the mesh misses, so their shares, and those of the lowest frequencies, depend on the mesh. The four-phonon rates are sampled at random, so the lifetime and share of a mode that is scattered mostly that way can be far off.", "Tunnelling between branches is in the conductivity, and is left out of the shares of the heat and of the medians.", "Wavevectors q are in the reciprocal axes of the conventional cell.", "The remaining notes are on the crystal's structure and ground state.", "The gap in r²SCAN is typically 20 to 30% too narrow, by our tests."], "structure": {"cell": {"a": 10.037}, "sites": [["Na", "24e", 0.2782, 0, 0], ["S", "8c", 0.25, 0.25, 0.25], ["Cl", "4a", 0, 0, 0], ["O", "32f", 0.3353, 0.3353, 0.3353], ["F", "4b", 0.5, 0.5, 0.5]], "relaxed_in": "r²SCAN", "starting_structure": "a measured one from the Crystallography Open Database"}, "values": {"conductivity_W_per_m_K": 2.0, "isotopically_pure_conductivity_W_per_m_K": 2.0, "conductivity_in_100_nm_grains_W_per_m_K": 1.8, "frequency_below_which_heat_is_carried_in_100_nm_grains_cm-1": {"50%": 82, "90%": 163}, "percent_of_heat_by_the_lowest_three_branches_in_100_nm_grains": 52, "lattice_thermal_diffusivity_mm2_per_s": 0.88, "isochoric_heat_capacity_MJ_per_m3_K": 2.22, "heat_carriers": {"median_free_path_nm": 6.0, "median_speed_km_per_s": 2.9, "median_lifetime_ps": 2.1, "percent_of_heat_capacity_that_carries_half_the_heat": 2.2}, "frequency_below_which_heat_is_carried_cm-1": {"50%": 78, "90%": 154}, "percent_of_heat_by_frequency_cm-1": {"0 to 40": 9, "40 to 60": 23, "60 to 80": 20, "80 to 100": 18, "100 to 120": 10, "120 to 140": 6, "140 to 160": 4, "160 to 180": 3, "180 to 200": 2, "over 200": 4}, "percent_of_heat_by_branch": {"1": 15, "2": 20, "3": 19, "4": 5, "5": 4, "6": 16, "7 to 54": 21}, "modes_that_carry_the_most_heat": [{"branch": 3, "at": "q = (1/7, 1/7, 1/7)", "equivalent_wavevectors": 8, "frequency_cm-1": 48, "speed_km_per_s": 5.6, "lifetime_ps": 4.5, "percent_of_heat": 6.1}, {"branch": 6, "at": "q = (3/7, 1/7, 1/7)", "equivalent_wavevectors": 24, "frequency_cm-1": 88, "speed_km_per_s": 5.0, "lifetime_ps": 2.0, "percent_of_heat": 4.4}, {"branch": 3, "at": "q = (2/7, 0, 0)", "equivalent_wavevectors": 6, "frequency_cm-1": 55, "speed_km_per_s": 5.6, "lifetime_ps": 4.1, "percent_of_heat": 3.8}, {"branch": 2, "at": "q = (3/7, 1/7, 1/7)", "equivalent_wavevectors": 24, "frequency_cm-1": 53, "speed_km_per_s": 3.2, "lifetime_ps": 3.4, "percent_of_heat": 3.2}, {"branch": 6, "at": "q = (2/7, 2/7, 0)", "equivalent_wavevectors": 12, "frequency_cm-1": 76, "speed_km_per_s": 5.2, "lifetime_ps": 2.5, "percent_of_heat": 3.2}, {"branch": 1, "at": "q = (3/7, 1/7, 1/7)", "equivalent_wavevectors": 24, "frequency_cm-1": 52, "speed_km_per_s": 3.0, "lifetime_ps": 3.6, "percent_of_heat": 3.0}, {"branch": 1, "at": "q = (1/7, 1/7, 1/7)", "equivalent_wavevectors": 8, "frequency_cm-1": 28, "speed_km_per_s": 3.4, "lifetime_ps": 6.3, "percent_of_heat": 3.0}, {"branch": 2, "at": "q = (1/7, 1/7, 1/7)", "equivalent_wavevectors": 8, "frequency_cm-1": 28, "speed_km_per_s": 3.4, "lifetime_ps": 6.3, "percent_of_heat": 3.0}], "heat_capacity_weighted_anharmonic_linewidth_percent_of_frequency": 3.0, "cubic_forces_at_classical_thermal_displacements_percent_of_harmonic": 15, "four_phonon_percent_of_heat_carrying_phonons_scattering": 18, "tunnelling_percent_of_conductivity": 18}, "ground_state": {"method": "r²SCAN", "program": "dft", "energy_above_hull_meV_per_atom": 0, "magnetic_order": "none"}, "notes_on_the_results": {"notes": ["The isotopes' scattering is by Tamura's formula, with each atom's density of modes from our own sum over 18,518 wavevectors, in place of phono3py's widths.", "The four-phonon rates are our own sum of the golden rule. Beside the quartic constants, their amplitude has the cubic ones in second order, which cancel much of the quartic term where stiff bonds swing.", "Resonances, which the three-phonon rates already count, are subtracted from the four-phonon ones, and a rate that then falls below zero is set to zero.", "The conductivity may not be converged, since the mesh of phonons has only 343 wavevectors.", "The conductivity would be 24% higher without four-phonon scattering, and unchanged in the relaxation-time approximation.", "Our own correction for the longest sound waves, which phono3py's mesh samples poorly, gives 9% of the conductivity.", "The grains' walls are taken to scatter every phonon. The conductivity in grains includes 0.35 W/(m K) of tunnelling, which was calculated again with the walls' scattering added to the modes' widths.", "Tunnelling isn't calculated again for the mean values without four-phonon scattering and with one isotope of each element, but is held at 0.34 W/(m K).", "By the fitted force constants, the lowest optical mode at Γ is 48 cm⁻¹, with 62% of its kinetic energy on O and 38% on Na; and the lowest mode of the waves that double the cell, at L, is 61 cm⁻¹, moving the atoms mostly across the wavevector, with 65% of its kinetic energy on O and 35% on Na. A mode can be low because its atoms are heavy, so these shares needn't show which atom is held most loosely.", "A separate calculation of its harmonic spectrum, by frozen waves, found no imaginary mode at its own wavevectors."]}, "run_times": {"this_property": ["Drawing of randomly displaced supercells: 2 s on 4 vCPUs (Intel Xeon).", "r²SCAN single point, 24 runs: from 12 s (54 atoms, 4 k-points) to 26 s (90 atoms, 2 k-points) on 4 vCPUs (AMD EPYC), summing to 7.2 min.", "r²SCAN single point, 18 runs: from 5 s (72 atoms, 4 k-points) to 16 s (90 atoms, 2×2×2 k-mesh) on 16 vCPUs (AMD EPYC), summing to 3.1 min.", "r²SCAN DFPT permittivity and Born charges with their ground state (18 atoms, 4×4×4 k-mesh, further k-points of its own for the field's response): 10 s on 16 vCPUs (AMD EPYC).", "phono3py and our own script, phonon Boltzmann transport with three-phonon scattering and randomly sampled four-phonon processes, after a fit of force constants to given forces (18 atoms, 343 three-phonon q-points): 8.9 min on 16 vCPUs (AMD EPYC).", "Together these used 3.7 vCPU-hours."]}}